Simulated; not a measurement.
{"formula": "MgCd2WO6", "space_group": "P2_1/c", "property": "refractive index and optical absorption", "method": {"name": "r²SCAN by independent particles, moved to HSE06's gap, without excitons, local fields, phonons or spin–orbit coupling", "program": "dft", "known_error": "In our tests on 54 crystals with direct gaps over 1.2 eV, it missed the refractive index measured below the gap by 3% on average, while Abbe numbers were about a quarter too high, and absorption near the edge was often only half the measured."}, "notes": ["If p, d or f levels of W form a band edge, spin–orbit coupling mixes them, which can brighten a weak or forbidden transition, though not one that parity forbids.", "The onsets share the error of HSE06's gap. In our tests on 35 oxides of early transition metals to which it gave over 4 eV, HSE06's gap was always wider than the measured one, mostly an edge of absorption, by 1.0 eV on average.", "The remaining notes are on the crystal's structure and ground state.", "In a wide-gap oxide of Ti, V, Nb, Ta, Mo or W, the gap in r²SCAN is typically 0 to 15% below the measured edge of absorption, by our tests."], "structure": {"cell": {"a": 5.359, "b": 5.498, "c": 9.399, "beta": 124.66}, "sites": [["Mg", "2a", 0, 0, 0], ["Cd", "4e", 0.2606, 0.0446, 0.7504], ["W", "2d", 0.5, 0, 0.5], ["O", "4e", 0.1608, 0.0379, 0.2607], ["O", "4e", 0.2572, 0.6905, 0.0488], ["O", "4e", 0.372, 0.2101, 0.0565]], "relaxed_in": "r²SCAN", "starting_structure": "a calculated one from the Alexandria database"}, "values": {"refractive_index_at_long_wavelengths": 2.21, "electronic_permittivity": 4.87, "refractive_index_at_589_nm": 2.29, "refractive_index_at_589_nm_by_polarisation": {"at 59° from c": 2.27, "along b": 2.29, "at 25° from a": 2.32}, "birefringence_at_long_wavelengths": 0.042, "birefringence_at_589_nm": 0.048, "abbe_number": 20, "onset_of_direct_absorption_at_1_per_μm_eV": 4.36, "onset_above_band_gap_eV": 0.32, "onset_of_direct_absorption_at_10_per_μm_eV": 4.51, "direct_absorption_at_589_nm_per_μm": 0, "efficiency_of_an_ideal_solar_cell_0.5_μm_thick_by_direct_absorption_percent": 0.0}, "ground_state": {"method": "r²SCAN", "program": "dft", "energy_above_hull_meV_per_atom": 13, "magnetic_order": "none"}, "notes_on_the_results": {"notes": ["Every transition is moved up by 1.02 eV, which makes the least direct gap 4.17 eV, as in HSE06. The band gap in HSE06 is 4.04 eV, and without phonons nothing is absorbed between the two.", "The transition across r²SCAN's least direct gap, at Γ, is forbidden or nearly so: its Kane energy 2|p|²/m is under 0.01 eV. The first transition at that point whose mean Kane energy is 1 eV or more lies 0.60 eV higher.", "The polarisations' onsets lie close together: their spread, from where one reaches 1 per μm to where all do, is 0.02 eV.", "Up to 11 eV, the mean ε₂, smoothed by 0.1 eV, has a peak of 9.4 at 5.1 eV.", "Spin–orbit coupling, which is left out, narrows the band gap by 0.06 eV, but hardly changes the least direct one."]}, "run_times": {"this_property": ["HSE06 single point with band energies (20 atoms, 24 k-points, bands at 5 k-points): 24 s on 16 vCPUs (Intel Xeon).", "r²SCAN single point with independent-particle optics (20 atoms, 72 k-points, 36-point k-mesh for the optics, 163 bands, k·p interpolation between the k-points): 2.0 min on 4 vCPUs (Intel Xeon).", "r²SCAN single point with independent-particle optics (20 atoms, 72 k-points, 1 k-point for the optics, 40 empty bands): 37 s on 4 vCPUs (Intel Xeon).", "Together these used 17 vCPU-minutes."]}}